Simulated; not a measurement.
{"formula": "Hf3GeO8", "space_group": "P-43m", "property": "point defect", "of": {"defect": "interstitial H"}, "method": {"name": "DD-RSH-CAM supercell at one k-point, with the atoms held where r²SCAN left them after a search in PBEsol, and corrected for its size", "program": "VASP 6.6.1, with our DFT code for the band gap and the permittivities, and pydefect 0.10.1 for the correction", "known_error": "Hydrogen's levels were 0.13 eV from measured ones on average in eight semiconductors, though in wide gaps it came out deep where a shallow state is also seen."}, "notes": ["Charges from +1 to −1 were calculated, in a supercell of 96 atoms whose images lie 10.1 Å apart. There, at one mean-value k-point, away from Γ, VASP relaxed twelve defect structures with PBEsol, and then, with r²SCAN, the best at each charge that the defect held. A relaxation stops, often at its first step in the second functional, once it is predicted to gain under 4 meV more in the first or 8 meV in the second, and that gain is counted. One that runs out of steps may have up to 50 meV left. The size correction (after Kumagai and Oba) uses a static permittivity of 19.7.", "VASP then ran DD-RSH-CAM on four of the defect's structures and on the perfect cell, with the atoms held. Those are the states that were stable in r²SCAN or might become so, and the hybrid hasn't tested any other charge. The valence-band top is the perfect cell's highest level, moved by r²SCAN's step from its k-point to the true top, and the gap of 7.2 eV is DD-RSH-CAM's by our DFT code. These values leave out spin–orbit coupling, which hardly changes the ground state's gap. DD-RSH-CAM's share of exact exchange falls from 100% at short range to 22% at long range, which is the inverse of the crystal's electronic permittivity, and is half way between at 0.3 Å. Where a band edge is made of d levels whose shell isn't full, DD-RSH-CAM's gap can be far too wide: by 1 to 3 eV in the monoxides from MnO to NiO (Liu et al., 2020, J. Phys.: Condens. Matter 32, 015502). In our tests it is 0.7 eV too wide in TiO₂, whose shell is empty, and in LiCoO₂, whose cobalt has no moment, it is 6.5 eV where HSE06 gives 4.2.", "Only its likeliest places were calculated, so a lower one may have been missed. Only the nearest neighbours are listed, so longer bonds may be left out.", "The remaining notes are on the crystal's structure and ground state.", "The gap in r²SCAN is typically 20 to 30% too narrow, by our tests."], "caution": "Some of these results are doubtful; see the notes after them.", "values": {"host_band_gap_eV": 7.2, "stable_charges": [1, -1], "transition_levels": [{"charges": "+1/-1", "above_valence_band_eV": 5.1, "below_conduction_band_eV": 2.11}]}, "structure": {"cell": {"a": 5.036}, "sites": [["Hf", "3c", 0, 0.5, 0.5], ["Ge", "1a", 0, 0, 0], ["O", "4e", 0.2043, 0.2043, 0.2043], ["O", "4e", 0.6997, 0.6997, 0.6997]], "relaxed_in": "r²SCAN", "starting_structure": "a calculated one from the Alexandria database"}, "ground_state": {"method": "r²SCAN", "program": "our DFT code", "energy_above_hull_meV_per_atom": 13, "magnetic_order": "none"}, "notes_on_the_results": {"notes": ["As the Fermi level rises through the gap, the defect's charge goes from +1 to −1. (+1/−1) lies 5.10 eV above the valence-band top and 2.11 eV below the conduction-band bottom. It takes more than one electron at once (negative U), and there the charge 0 lies 1.37 eV higher.", "Counting from the valence-band top, the study from r²SCAN's energies, in HSE06's gap of 6.1 eV, has (+1/−1) at 4.23 eV. That puts (+1/−1) 1.88 eV below HSE06's conduction-band bottom.", "At a charge of +1, it has 1 O at 1.01 Å. At a charge of −1, it has 2 Hf at 2.11 Å, 7 O at 2.10 to 2.42 Å and 1 Ge at 2.55 Å.", "Another form of this crystal is 1 meV per atom lower, so this one may be unstable to a distortion that this supercell can't hold."]}, "run_times": {"this_property": ["Our DFT code, r²SCAN DFPT permittivity and Born charges with their ground state (12 atoms, 5×5×5 k-mesh, further k-points of its own for the field's response): 11 s on 4 vCPUs (AMD EPYC).", "Our DFT code, RPA@r²SCAN dielectric matrix at one q-point with its ground state (12 atoms, 4 k-points, 1,147 empty bands, 150 eV screening cutoff): 10 s on 16 vCPUs (AMD EPYC).", "Our DFT code, DD-RSH-CAM single point (12 atoms, 54 k-points): 23 s on 16 vCPUs (AMD EPYC).", "Our DFT code, DD-RSH-CAM's screened stand-in single point with band energies (12 atoms, 54 k-points, bands at 1 k-point): 32 s on 16 vCPUs (AMD EPYC).", "Our DFT code, r²SCAN single point (12 atoms, 5×5×5 k-mesh): 7 s on 4 vCPUs (AMD EPYC).", "Our DFT code, HSE06 single point with band energies (12 atoms, 54 k-points, bands at 1 k-point): 20 s on 16 vCPUs (AMD EPYC).", "Our DFT code, r²SCAN single point with band energies (12 atoms, 128 k-points, bands at 4 k-points): 7 s on 4 vCPUs (AMD EPYC).", "Our DFT code, r²SCAN DFPT Γ-point phonons, permittivity and Born charges with their ground state (12 atoms, 5×5×5 k-mesh, further k-points of its own for the field's response): 22 s on 16 vCPUs (AMD EPYC).", "pydefect, finite-size charge corrections, 20 runs: 2 to 4 s each on 4 vCPUs, summing to 56 s.", "Its runs, timed or not, include those on the perfect crystal, and the semilocal search for the defect's structures."]}}